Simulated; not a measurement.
{"formula": "ErCrO3", "space_group": "Pnma", "property": "lattice thermal conductivity", "of": {"temperature_K": 600}, "method": {"name": "the phonons' Boltzmann equation with three-phonon, four-phonon and isotope scattering but none by spins, and wave-like tunnelling between branches, on forces from r²SCAN+U", "program": "Our DFT code, phono3py 4.13 and FourPhonon 1.3, with our own scripts for the force constants", "known_error": "In our test of r²SCAN near 300 K on 44 crystals that are bonded in three dimensions, it lay typically 13% above single crystals' measured values and 50% above polycrystals', and one in ten was off by a factor of 2. None of those was a metal or a magnet, or held hydrogen."}, "notes": ["The conductivity is a mean over directions, for the perfect lattice as it is at 0 K, whether or not that survives to this temperature.", "The force constants were fitted to the forces in 70 randomly displaced supercells, with Born charges found by perturbation theory in our DFT code with PBEsol+U, on the crystal as relaxed in that, with a U of 2.8 eV on Cr.", "The forces are those of the antiferromagnetic state that was calculated, at 0 K. Heat that the spins carry is left out, and so is their scattering of phonons. That scattering would lower the lattice's part, above all where the spins are disordered. In our test at 300 K, MnF₂, MnO and MnTe, and NiO and Fe₂O₃ with a U, came out at 0.7 to 1.4 times their measured conductivities, but Cr₂O₃ at 3.4 times.", "The strongest bonds set the cubic forces' share, which says little of a loosely held atom.", "The carriers' medians are weighted by the heat that each mode carries, and that of the free path needn't be the product of the other two. These medians follow whichever modes still carry the heat, so more scattering can raise them.", "Branches are counted from the lowest at each wavevector.", "The phonons' mesh has 315 wavevectors, and a listed mode's share of the heat is that of all its equivalent wavevectors together. The modes nearest Γ also stand for the longer waves that the mesh misses, so their shares, and those of the lowest frequencies, depend on the mesh.", "Tunnelling between branches is in the conductivity, and is left out of the shares of the heat and of the medians.", "The 4f levels of Er, which scatter phonons and hold heat in a real crystal, are left out.", "The heat capacity and the diffusivity too are the vibrations' alone.", "Wavevectors q are in the reciprocal axes of the conventional cell.", "Our tests of these vibrations against measurement had no crystal with a partly filled 4f shell in the core.", "The remaining notes are on the crystal's structure and ground state.", "Er is calculated as trivalent, with its 4f electrons held in the core, so their moment and levels are left out. Its PAW file is pslibrary's, regenerated with an added f projector that was set by agreement with VASP.", "In our tests on oxides, the gap in r²SCAN with a U missed measured ones by 0.5 eV on average, and was about as often too wide as too narrow.", "r²SCAN+U can choose the wrong magnetic order, or give one to a crystal that really has none."], "caution": "The crystal's structure or ground state is in some doubt; see the notes after the results.", "structure": {"cell": {"a": 5.515, "b": 7.496, "c": 5.191}, "sites": [["Er", "4c", 0.0709, 0.25, 0.4799], ["Cr", "4a", 0, 0, 0], ["O", "4c", 0.4602, 0.25, 0.6134], ["O", "8d", 0.1964, 0.5574, 0.6908]], "relaxed_in": "r²SCAN+U (U = 1 eV on Cr)", "starting_structure": "a measured one from the Crystallography Open Database"}, "values": {"conductivity_W_per_m_K": 4.3, "conductivity_by_axis_W_per_m_K": {"a": 4.7, "b": 4.0, "c": 4.2}, "isotopically_pure_conductivity_W_per_m_K": 4.3, "conductivity_in_100_nm_grains_W_per_m_K": 3.1, "conductivity_by_axis_within_one_100_nm_grain_W_per_m_K": {"a": 3.3, "b": 3.0, "c": 3.0}, "frequency_below_which_heat_is_carried_in_100_nm_grains_cm-1": {"50%": 73, "90%": 310}, "percent_of_heat_by_the_lowest_three_branches_in_100_nm_grains": 65, "lattice_thermal_diffusivity_mm2_per_s": 1.2, "isochoric_heat_capacity_MJ_per_m3_K": 3.57, "heat_carriers": {"median_free_path_nm": 36, "median_speed_km_per_s": 3.1, "median_lifetime_ps": 11, "percent_of_heat_capacity_that_carries_half_the_heat": 0.37}, "frequency_below_which_heat_is_carried_cm-1": {"50%": 64, "90%": 274}, "percent_of_heat_by_frequency_cm-1": {"0 to 50": 31, "50 to 100": 47, "100 to 150": 5, "150 to 200": 1, "200 to 250": 4, "250 to 300": 5, "300 to 350": 3, "over 350": 5}, "percent_of_heat_by_branch": {"1": 25, "2": 21, "3": 29, "4": 2, "5": 1, "6": 0, "7 to 60": 21}, "modes_that_carry_the_most_heat": [{"branch": 3, "at": "q = (1/7, 0, 0)", "equivalent_wavevectors": 2, "frequency_cm-1": 56, "speed_km_per_s": 6.1, "lifetime_ps": 26, "percent_of_heat": 6.2}, {"branch": 3, "at": "q = (0, 0, 1/9)", "equivalent_wavevectors": 2, "frequency_cm-1": 45, "speed_km_per_s": 6.0, "lifetime_ps": 34, "percent_of_heat": 6.0}, {"branch": 3, "at": "q = (0, 1/5, 1/9)", "equivalent_wavevectors": 4, "frequency_cm-1": 68, "speed_km_per_s": 5.2, "lifetime_ps": 13, "percent_of_heat": 3.8}, {"branch": 3, "at": "q = (0, 1/5, 0)", "equivalent_wavevectors": 2, "frequency_cm-1": 55, "speed_km_per_s": 5.5, "lifetime_ps": 17, "percent_of_heat": 3.5}, {"branch": 3, "at": "q = (1/7, 1/5, 0)", "equivalent_wavevectors": 4, "frequency_cm-1": 79, "speed_km_per_s": 5.4, "lifetime_ps": 11, "percent_of_heat": 3.5}, {"branch": 1, "at": "q = (1/7, 0, 1/9)", "equivalent_wavevectors": 4, "frequency_cm-1": 37, "speed_km_per_s": 3.1, "lifetime_ps": 32, "percent_of_heat": 3.2}, {"branch": 3, "at": "q = (1/7, 0, 1/9)", "equivalent_wavevectors": 4, "frequency_cm-1": 73, "speed_km_per_s": 5.8, "lifetime_ps": 8.7, "percent_of_heat": 3.0}, {"branch": 1, "at": "q = (1/7, 1/5, 1/9)", "equivalent_wavevectors": 8, "frequency_cm-1": 47, "speed_km_per_s": 3.0, "lifetime_ps": 14, "percent_of_heat": 2.4}], "heat_capacity_weighted_anharmonic_linewidth_percent_of_frequency": 3.2, "cubic_forces_at_classical_thermal_displacements_percent_of_harmonic": 19, "four_phonon_percent_of_heat_carrying_phonons_scattering": 14, "tunnelling_percent_of_conductivity": 12}, "ground_state": {"method": "r²SCAN+U", "program": "our DFT code", "energy_above_hull_meV_per_atom": 0, "magnetic_order_without_4f_moments": "antiferromagnetic"}, "notes_on_the_results": {"notes": ["The conductivity would be 16% higher without four-phonon scattering, and unchanged in the relaxation-time approximation.", "Our own correction for the longest sound waves, which phono3py's mesh samples poorly, gives 17% of the conductivity.", "The grains' walls are taken to scatter every phonon. The conductivity in grains includes 0.50 W/(m K) of tunnelling, which was calculated again with the walls' scattering added to the modes' widths. The values by axis within one grain include tunnelling.", "Tunnelling isn't calculated again for the mean values without four-phonon scattering and with one isotope of each element, but is held at 0.50 W/(m K).", "By the fitted force constants, the lowest optical mode at Γ is 85 cm⁻¹, moving the atoms mostly along b, with 85% of its kinetic energy on Er; and the lowest mode of the waves that double the cell, at q = (0, 1/2, 0), is 70 cm⁻¹, moving the atoms mostly along c, with 73% of its kinetic energy on Er, 14% on O and 13% on Cr. A mode can be low because its atoms are heavy, so these shares needn't show which atom is held most loosely.", "A separate calculation of its harmonic spectrum, by frozen waves, found no imaginary mode at its own wavevectors.", "The remaining notes are on the crystal's structure and ground state.", "Learned potentials relaxed some other structures of this formula and put them higher, and DFT didn't calculate them, so one may still be lower."]}, "run_times": {"this_property": ["Drawing of randomly displaced supercells: 2 s on 4 vCPUs (Intel Xeon).", "Our DFT code, r²SCAN+U single point, 74 runs (spin-polarised): from 14 s (60 atoms, 6 k-points) to 47 s (100 atoms, 2×2×2 k-mesh) on 16 vCPUs, summing to 33 min.", "Our DFT code, PBEsol+U single point (20 atoms, 54 k-points, spin-polarised): 24 s on 4 vCPUs (AMD EPYC).", "Our DFT code, PBEsol+U single point (20 atoms, 200 k-points, spin-polarised): 18 s on 16 vCPUs (AMD EPYC).", "Our DFT code, PBEsol+U relaxation (20 atoms, 54 k-points, spin-polarised, 5 steps): 38 s on 16 vCPUs (AMD EPYC).", "Our DFT code, PBEsol+U single point with band energies, 2 runs (20 atoms, 200 k-points, spin-polarised): 35 s (bands at 56 k-points) and 38 s (bands at 101 k-points) on 16 vCPUs (AMD EPYC).", "Our DFT code, PBEsol+U DFPT permittivity and Born charges with their ground state (20 atoms, 72 k-points, 288-point k-mesh for the field's response in a reduced basis, spin-polarised): 4.2 min on 16 vCPUs (AMD EPYC).", "phono3py and FourPhonon, phonon Boltzmann transport with three-phonon scattering and randomly sampled four-phonon processes, after a fit of force constants to given forces (20 atoms, 315 three-phonon q-points): 4.9 min on 16 vCPUs (AMD EPYC).", "Together these used 12 vCPU-hours."]}}